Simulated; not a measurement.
{"formula": "Zr2MnIr4Si3", "space_group": "P-4m2", "property": "orbital make-up of the electronic states", "method": {"name": "r²SCAN, with Löwdin's projections of the states", "program": "our DFT code", "known_error": "In our tests on 61 crystals, our DFT code and VASP agreed within 0.05 eV on a centre and 1 point on a share nine times in ten, but another choice of orbitals often changes a share by 10 to 60% of itself, and typically moves a centre by 0.1 eV, or by 0.3 for an early metal's d and 0.7 for a metal's p."}, "notes": ["Our DFT code projects the states on free atoms' orbitals, made orthogonal by Löwdin's method, and our own script averages over energy, so counts and shares are approximate.", "A shell's centre is the mean energy of the middle 80% of its filled states, over all its element's atoms, and its marks are the means around their 10% and 90% points. Its count includes its share of the bonds, so a formally empty shell has one too.", "Energies are from the Fermi level, and states are counted down to −12 eV, or −17 for Zr 4d and Si 3p. A shell may have gaps between its marks, so its centre is a mean and needn't be a level. Weight in a distant band can pull a mark far out, and the centre too.", "Densities of states are of both spins, and are converged to about 5%, except beside narrow peaks and in dips. Those at the Fermi level are averaged over about 0.1 eV, so beside a steep edge they take in its tail.", "The rest of the states lies in shells that aren't named, such as most elements' outer s, or in no orbital, as between the atoms. Most metals' empty p shells aren't projected on, so their neighbours' counts and shares take in part of that weight.", "These states are calculated without spin–orbit coupling, which would split Ir 5d.", "The remaining notes are on the crystal's structure and ground state.", "r²SCAN can give a metal moments that are too large, or that the real one lacks, and can choose the wrong order."], "structure": {"cell": {"a": 4.006, "c": 9.878}, "sites": [["Zr", "2g", 0, 0.5, 0.2514], ["Mn", "1a", 0, 0, 0], ["Ir", "1c", 0.5, 0.5, 0.5], ["Ir", "1d", 0, 0, 0.5], ["Ir", "2g", 0, 0.5, 0.8636], ["Si", "1b", 0.5, 0.5, 0], ["Si", "2g", 0, 0.5, 0.6327]], "relaxed_in": "r²SCAN", "starting_structure": "a calculated one from the Alexandria database"}, "values": {"filled_shells": {"Zr 4d": {"electrons_per_atom": 2.9, "centre_eV": -2.45, "lower_mark_eV": -6.4, "upper_mark_eV": -0.3}, "Mn 3d": {"electrons_per_atom": 5.7, "centre_eV": -2.67, "lower_mark_eV": -4.9, "upper_mark_eV": -0.8}, "Ir 5d": {"electrons_per_atom": 8.1, "centre_eV": -3.65, "lower_mark_eV": -6.1, "upper_mark_eV": -1.5}, "Si 3p": {"electrons_per_atom": 2.9, "centre_eV": -4.48, "lower_mark_eV": -6.8, "upper_mark_eV": -0.9}}, "states_at_the_fermi_level_per_eV_per_atom": 0.47, "mean_states_per_eV_per_atom_in_ranges_from_the_fermi_level": {"−1.5 to 0 eV": 0.6, "−0.3 to 0 eV": 0.55, "0 to 0.3 eV": 0.44, "0 to 1.5 eV": 0.47}, "shares_at_the_fermi_level_percent": {"Zr 4d": 38, "Ir 5d": 22, "Si 3p": 18, "Mn 3d": 9, "the rest": 13}, "states_at_the_fermi_level_per_eV_per_atom_of_its_element": {"Zr 4d": 0.89, "Mn 3d": 0.42, "Ir 5d": 0.26, "Si 3p": 0.28}}, "ground_state": {"method": "r²SCAN", "program": "our DFT code", "energy_above_hull_meV_per_atom": 78, "magnetic_order": "antiferromagnetic"}, "notes_on_the_results": {"notes": ["Within 1.5 eV of the Fermi level the density of states, per eV and atom and averaged over about 0.1 eV, is highest (0.81) at +1.15 eV. Within 1.5 eV of the Fermi level it is lowest (0.15) at +0.80 eV."]}, "run_times": {"this_property": ["Our DFT code, r²SCAN single point with density of states (20 atoms, 7×7×7 k-mesh, 12×12×12 k-mesh for the density of states, spin-polarised): 5.2 min on 16 vCPUs (Intel Xeon)."]}}